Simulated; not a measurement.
{"formula": "HfTa5C4", "space_group": "C2/m", "property": "electric field gradients and quadrupole couplings", "method": {"name": "r²SCAN", "program": "dft", "known_error": "In our tests on 74 crystals, 83 quadrupole couplings of various elements lay typically 10% from the measured ones, and within 25% four times in five, though small ones can be far off."}, "notes": ["The gradients are for atoms at rest. Vzz is the tensor's principal value of largest size. A coupling is the size of eQVzz/h, for the isotope's tabulated quadrupole moment Q (Stone, IAEA, INDC(NDS)-0833, 2021). A site's number counts its element's sites in the structure's order.", "Spin–orbit coupling is left out, which can move the gradients at and beside Hf and Ta. In our tests it moved some heavy elements' by next to nothing, and Bi's in Bi₂Se₃ by over half."], "caution": "Some of these results are doubtful; see the notes after them.", "values": {"sites": {"Hf": {"Vzz_1e21_V_per_m2": -1.68, "asymmetry": 0.77, "Vzz_axis": "along b", "isotope": "177Hf", "quadrupole_coupling_size_MHz": 137, "highest_NQR_line_MHz": 27.5}, "Ta1": {"Vzz_1e21_V_per_m2": 32.5, "asymmetry": 0.11, "isotope": "181Ta", "quadrupole_coupling_size_MHz": 2492, "highest_NQR_line_MHz": 533}, "Ta2": {"Vzz_1e21_V_per_m2": 8.42, "asymmetry": 0.97, "isotope": "181Ta", "quadrupole_coupling_size_MHz": 645, "highest_NQR_line_MHz": 124}, "Ta3": {"Vzz_1e21_V_per_m2": -11.2, "asymmetry": 0.18, "isotope": "181Ta", "quadrupole_coupling_size_MHz": 858, "highest_NQR_line_MHz": 183}, "C1": {"Vzz_1e21_V_per_m2": 0.38, "asymmetry": 0.37}, "C2": {"Vzz_1e21_V_per_m2": 0.28, "asymmetry": 0.9}}}, "structure": {"cell": {"a": 13.739, "b": 3.132, "c": 6.286, "beta": 103.97}, "sites": [["Hf", "2a", 0, 0, 0], ["Ta", "2c", 0, 0, 0.5], ["Ta", "4i", 0.332, 0, 0.672], ["Ta", "4i", 0.3347, 0, 0.1577], ["C", "4i", 0.169, 0, 0.086], ["C", "4i", 0.496, 0, 0.7401]], "relaxed_in": "r²SCAN", "starting_structure": "a calculated one from the Alexandria database"}, "ground_state": {"method": "r²SCAN", "program": "dft", "energy_above_hull_meV_per_atom": 107, "magnetic_order": "none"}, "notes_on_the_results": {"notes": ["At Ta1, Ta2, Ta3, C1 and C2, a coarser mesh of k-points may change the gradient by up to a quarter, or by 0.04 × 10²¹ V/m² where it is small.", "Where the asymmetry is near 1, Vzz's sign and axis say little."]}, "run_times": {"this_property": ["r²SCAN single point with electric field gradients, 2 runs (10 atoms): 21 s (1,440 k-points) and 35 s (3,159 k-points) on 16 vCPUs (AMD EPYC)."]}}